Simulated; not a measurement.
{"formula": "Cu2SiSe4", "space_group": "I-42m", "property": "band gap", "method": {"name": "HSE06, without phonons or spin–orbit coupling", "program": "dft", "known_error": "In our tests HSE06 closed several narrow gaps, of up to 0.3 eV, and an optical one of 0.75 eV. A zero can also be false where the real crystal has a lower symmetry."}, "notes": ["The calculation keeps the crystal's symmetry, so it could miss a gap that needs orbitals or charges to order, or atoms to pair."], "values": {"band_gap_eV": 0.0}, "structure": {"cell": {"a": 5.428, "c": 10.489}, "sites": [["Cu", "4d", 0, 0.5, 0.25], ["Si", "2a", 0, 0, 0], ["Se", "8i", 0.2483, 0.2483, 0.3828]], "relaxed_in": "r²SCAN", "starting_structure": "a calculated one from the Alexandria database"}, "ground_state": {"method": "r²SCAN", "program": "dft", "energy_above_hull_meV_per_atom": 61, "band_gap_eV": 0.0, "magnetic_order": "none"}, "run_times": {"this_property": ["HSE06 single point with band energies (7 atoms, 5×5×5 k-mesh, bands at 7 k-points): 28 s on 16 vCPUs (AMD EPYC).", "HSE06 single point (7 atoms, 5×5×5 k-mesh): 16 s on 16 vCPUs (AMD EPYC).", "Together these used 12 vCPU-minutes."]}}